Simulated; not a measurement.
{"molecule": "GaMe2(Me-amd)", "what": "The cross section and rate for the ionisation of (N,N'-dimethylacetamidinato)dimethylgallium by electrons, with its polarisability, in the gas", "formula": "C6H15GaN2", "ligands": {"Me": "methyl", "Me-amd": "N,N'-dimethylacetamidinato"}, "about": "Each species is calculated as one molecule in vacuum, in its lowest form found. Molecules are chosen to fill series, and some have never been made.", "series": ["The ions of MMe2(Me-amd), in the gas", "The ions of GaMe2X, in the gas", "The ions of GaMeₙ(Me-amd), in the gas"], "method": {"structure": "The lowest form found of the neutral, a singlet, from starts that the learned potential OrbMol-v2 proposed. It was relaxed in ωB97X-D3(BJ), in PySCF.", "cross_section": "The binary-encounter-Bethe (BEB) model of Kim and Rudd (Phys. Rev. A 50, 3954), a formula with no fitted constant, on the binding and kinetic energies of Hartree–Fock orbitals from PySCF 2.15.1. Those are in def2-TZVP. The level with the largest share (100%) of the orbital that ωB97X-D3(BJ)'s ion lacks is moved to ωB97M-V's vertical ionisation energy, as is any that lies above that, and the others keep Hartree–Fock's energies, which are often too deep. The rates depend strongly on those levels, so they're rougher than the peak. It's the total over all the ions that a collision gives, but leaves out excitation followed by autoionisation. Orbitals of like energies are listed together. Atoms beyond Ne have that basis uncontracted, and SBKJC core potentials, after Huo and Kim (Chem. Phys. Lett. 319, 576). Ionisation from those cores is left out.", "on_G₀W₀'s_levels": "The same sum, on ωB97X-D3(BJ)'s orbitals in that basis, with their binding energies from PySCF's G₀W₀ (density-fitted, by analytic continuation), and with no level moved. Each estimates a band of the photoelectron spectrum, without spin–orbit coupling, though beyond about 20 eV a real band often breaks up into satellites. Levels that DFT puts deeper than 40 eV only keep DFT's energies, and are marked so. A level's make-up is Löwdin's, in the free atoms' orbitals.", "dipole_and_polarisability": "ωB97M-V without its VV10 term, in PySCF, with all electrons in x2c-TZVPPall and diffuse functions. The polarisability is the electronic part alone, from the dipole in small static fields."}, "checks_against_measurements": ["On 13 measured peak cross sections of main-group molecules (etchants, CO2 and halides of Si, Ga, Ge and Sn), BEB on Hartree–Fock's levels is off by a mean of 1.54 Å² (20.6%), and it misses the limits that were set beforehand (20% in values, 50% in their differences, and 85% of those with the right sign). Its mean signed error is -9.8%, and its largest is 3.71 Å². Its differences between related molecules are 38% off, and 10 of the 11 that are clearly not zero have the right sign. On those 13, BEB on G₀W₀'s levels is off by 22.7%, and misses the limits too. On 7 more (alcohols, oxides of nitrogen and C2H2), which are too few to judge, the two are off by 12.5% and 20.6%, or 16.1% and 19.5% with a rough value for SiMe4.", "The rates, and the cross sections away from the peak, aren't checked.", "On 240 measured photoelectron bands up to 20 eV, of 50 small closed-shell molecules with no metal (matched in order), G₀W₀ is off by a mean of 0.24 eV (1.6%) and at most 1.0 eV, which passes the limit of 3% that was set beforehand. On 58 measured first bands of closed shells, many with heavy atoms, G₀W₀ is off by a mean of 0.15 eV (1.3%) and at most 0.5 eV, which passes the limit of 3% that was set beforehand. Radicals' aren't checked.", "On 16 measured polarisabilities (of hydrides, halides, three metallocenes and OsO4), ωB97M-V is off by a mean of 0.31 Å³ (3.6%), which passes the limit of 6% that was set beforehand, as do its trends. It had no case like this one, so this counts as unchecked."], "vertical_ionisation_energy_eV": {"ωB97M-V": 7.7, "PBE0-D3(BJ)": 7.56, "r²SCAN-D4": 7.48, "B2GP-PLYP-D3(BJ)": 7.78}, "Hartree–Fock_orbitals_[binding_eV,kinetic_eV,electrons]": [[8.8, 45.0, 2, "moved to the ionisation energy"], [9.7, 35.6, 2], [10.7, 43.1, 2], [12.1, 48.0, 2], [12.8, 33.5, 2], [13.9, 30.6, 2], [14.0, 25.6, 8], [14.8, 38.0, 2], [15.2, 32.2, 2], [15.6, 28.7, 4], [15.9, 26.8, 2], [17.2, 26.5, 2], [17.9, 33.4, 2], [18.1, 37.1, 2], [19.6, 41.0, 2], [24.0, 43.4, 2], [24.2, 37.3, 4], [26.2, 41.2, 2], [27.4, 39.0, 2], [30.4, 287.5, 2], [30.4, 345.2, 8], [31.6, 112.4, 2], [34.7, 52.4, 2], [121.6, 166.7, 6], [177.5, 88.5, 2], [305.8, 435.9, 12], [422.7, 601.8, 4]], "BEB_cross_section_Å²": {"8 eV": 0.0553, "10 eV": 0.488, "12 eV": 1.25, "15 eV": 3.04, "20 eV": 7.85, "30 eV": 15.1, "50 eV": 21.4, "70 eV": 22.8, "100 eV": 22.4, "200 eV": 18.0, "500 eV": 10.8, "1000 eV": 6.66}, "its_peak": {"eV": 76, "Å²": 22.9}, "BEB_rate_coefficient_for_Maxwellian_electrons_m³_per_s": {"kT = 2 eV": {"value": 7.4e-16, "with_the_methods'_highest_and_lowest_ionisation_energies": [7.2e-16, 8.1e-16]}, "kT = 3 eV": {"value": 5e-15, "with_the_methods'_highest_and_lowest_ionisation_energies": [4.9e-15, 5.2e-15]}, "kT = 5 eV": {"value": 3e-14, "with_the_methods'_highest_and_lowest_ionisation_energies": [3e-14, 3.1e-14]}, "kT = 10 eV": {"value": 1.5e-13, "with_the_methods'_highest_and_lowest_ionisation_energies": [1.5e-13, 1.6e-13]}}, "on_G₀W₀'s_levels": {"G₀W₀_levels_[binding_eV,kinetic_eV,electrons,make-up]": [[8.0, 47.1, 2, "85% N 2p"], [9.2, 38.2, 2, "74% C 2p"], [9.8, 46.7, 2, "40% C 2p, 35% N 2p"], [10.8, 51.9, 2, "54% N 2p"], [11.8, 34.2, 2, "44% C 2p, 31% N 2p"], [13.1, 28.9, 4, "56% C 2p, 34% H 1s"], [13.2, 26.6, 6, "58% C 2p, 32% H 1s"], [13.7, 38.6, 2, "51% C 2p, 23% N 2p"], [14.2, 33.6, 2, "53% C 2p, 32% H 1s"], [14.5, 28.0, 2, "58% C 2p, 35% H 1s"], [14.6, 30.9, 2, "61% C 2p, 25% H 1s"], [14.8, 27.4, 2, "54% C 2p, 31% H 1s"], [15.7, 27.2, 2, "56% C 2p, 20% N 2p"], [16.4, 33.9, 2, "49% C 2p, 25% N 2p"], [16.5, 38.6, 2, "44% C 2p, 29% N 2p"], [17.5, 41.8, 2, "35% C 2p, 20% N 2p"], [21.2, 49.7, 6, "42% C 2s, 34% H 1s"], [23.1, 93.2, 2, "33% C 2s, 22% H 1s"], [24.0, 110.4, 2, "39% C 2s, 22% Ga 3d"], [24.4, 243.8, 2, "66% Ga 3d"], [24.6, 312.3, 2, "87% Ga 3d"], [24.6, 341.2, 6, "96% Ga 3d"], [26.6, 55.6, 2, "43% N 2s, 24% C 2p"], [29.3, 50.8, 2, "40% N 2s, 32% C 2s"], [103.8, 165.6, 6, "100% Ga 3p", "DFT's"], [154.6, 87.9, 2, "99% Ga 3s", "DFT's"], [279.8, 435.5, 12, "99% C 1s", "DFT's"], [391.6, 601.3, 4, "100% N 1s", "DFT's"]], "BEB_cross_section_Å²": {"10 eV": 0.495, "12 eV": 1.47, "15 eV": 3.93, "20 eV": 9.58, "30 eV": 17.6, "50 eV": 24.1, "70 eV": 25.5, "100 eV": 24.9, "200 eV": 20.0, "500 eV": 12.0, "1000 eV": 7.37}, "its_peak": {"eV": 74, "Å²": 25.5}, "BEB_rate_coefficient_for_Maxwellian_electrons_m³_per_s": {"kT = 2 eV": 8.4e-16, "kT = 3 eV": 5.9e-15, "kT = 5 eV": 3.6e-14, "kT = 10 eV": 1.8e-13}, "agreement": "Its first level, at 8.01 eV, is 4% above ωB97M-V's vertical ionisation energy. Its peak is 11% above that on Hartree–Fock's levels, and its rate at kT = 3 eV is 19% above theirs."}, "in_ωB97M-V": {"dipole_moment_D": 2.98, "mean_polarisability_Å³": 17.9}, "atoms_in_ωB97X-D3(BJ)_Å": "Ga 0.000 0.000 0.000; C 0.869 -1.554 0.847; H 1.627 -1.237 1.582; H 0.136 -2.178 1.384; H 1.368 -2.186 0.096; C -1.000 1.397 0.968; H -0.362 1.905 1.709; H -1.387 2.159 0.273; H -1.856 0.969 1.515; C 2.215 1.499 -1.945; N 1.051 0.730 -1.575; C 0.185 0.214 -2.436; C 0.273 0.325 -3.932; N -0.794 -0.429 -1.814; C -1.871 -1.094 -2.506; H 2.749 1.796 -1.031; H 2.926 0.924 -2.566; H 1.958 2.426 -2.489; H -0.624 0.829 -4.323; H 0.305 -0.680 -4.380; H 1.161 0.883 -4.254; H -2.459 -0.405 -3.139; H -1.517 -1.921 -3.150; H -2.560 -1.528 -1.767", "run_times": ["ωB97X-D3(BJ) relaxations of a neutral species, with its vibrations, and its single points in four functionals and with spin–orbit coupling, and its ions at that structure, its Hartree–Fock orbitals and its dipole in small fields, in PySCF (24 atoms): 1,505 s on 8 vCPUs (AMD EPYC).", "ωB97X-D3(BJ) single points of a neutral and its cation, with the neutral's Hartree–Fock orbitals and G0W0 levels, in PySCF (24 atoms): 377 s on 8 vCPUs (AMD EPYC)."]}